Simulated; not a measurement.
{"formula": "NaCu2O2", "space_group": "Pnma", "property": "a calculation that gave no result", "of": {"calculation": "the dielectric response"}, "method": {"name": "the dielectric response, for the crystal as relaxed in r²SCAN", "program": "dft"}, "notes": ["Perturbation theory here doesn't take r²SCAN with spin. So this calculation moves atoms for the vibrations and the Born charges, and takes the electronic permittivity from HSE06, or failing that from PBEsol. It also repeats the whole in PBEsol, for comparison.", "The remaining notes are on the crystal's structure and ground state.", "r²SCAN can choose the wrong magnetic order, or give one to a crystal that really has none."], "caution": "The crystal's structure or ground state is in some doubt; see the notes after the results.", "structure": {"cell": {"a": 6.137, "b": 2.929, "c": 13.158}, "sites": [["Na", "4c", 0.154, 0.25, 0.0767], ["Cu", "4c", 0.1057, 0.25, 0.7575], ["Cu", "4c", 0.1405, 0.25, 0.3877], ["O", "4c", 0.0714, 0.25, 0.6193], ["O", "4c", 0.1424, 0.25, 0.8971]], "relaxed_in": "r²SCAN", "starting_structure": "a calculated one from the Materials Project"}, "ground_state": {"method": "r²SCAN", "program": "dft", "energy_above_hull_meV_per_atom": 0, "magnetic_order": "antiferromagnetic"}, "notes_on_the_results": {"notes": ["It was stopped before it finished.", "The remaining notes are on the crystal's structure and ground state.", "A non-collinear magnetic order, of which none was calculated, is likely to be lower.", "Without a U, the gap in r²SCAN of a compound with moments on an open d shell can be several times too narrow."]}, "run_times": {"this_calculation": ["r²SCAN finite-difference Γ-point phonons with their ground state, unfinished (80 atoms, 36 k-points, spin-polarised): 12 h on 16 vCPUs (AMD EPYC)."]}}